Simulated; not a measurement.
{"formula": "EuY2Se4", "space_group": "Pnma", "property": "refractive index and optical absorption", "method": {"name": "r²SCAN+rVV10 by independent particles, moved to HSE06's gap, without excitons, local fields, phonons or spin–orbit coupling", "program": "dft", "known_error": "We have no test on magnets, and in our tests on 54 other crystals with direct gaps over 1.2 eV, it missed the refractive index measured below the gap by 3% on average."}, "notes": ["The onsets share the error of HSE06's gap. In our tests on three rock-salt chalcogenides of divalent europium, HSE06's gap was 1 to 1.5 eV narrower than the measured one, and we have no test on its other compounds.", "The remaining notes are on the crystal's structure and ground state.", "r²SCAN can make the volume of a compound of divalent Eu 5% too small.", "r²SCAN puts europium's filled 4f states too high, so the real gap may be much wider than r²SCAN's.", "r²SCAN+rVV10 can choose the wrong magnetic order, or give one to a crystal that really has none."], "caution": "Some of these results are doubtful; see the notes after them.", "structure": {"cell": {"a": 12.409, "b": 4.105, "c": 14.817}, "sites": [["Eu", "4c", 0.2419, 0.25, 0.1645], ["Y", "4c", 0.0656, 0.25, 0.3893], ["Y", "4c", 0.0832, 0.25, 0.9021], ["Se", "4c", 0.091, 0.25, 0.5793], ["Se", "4c", 0.2933, 0.25, 0.8223], ["Se", "4c", 0.3668, 0.25, 0.5312], ["Se", "4c", 0.475, 0.25, 0.2845]], "relaxed_in": "r²SCAN+rVV10", "starting_structure": "a calculated one from the Materials Project"}, "values": {"refractive_index_at_long_wavelengths": 2.5, "electronic_permittivity": 6.26, "refractive_index_at_589_nm": 2.59, "refractive_index_at_589_nm_by_polarisation": {"along a": 2.69, "along b": 2.49, "along c": 2.61}, "birefringence_at_long_wavelengths": 0.122, "birefringence_at_589_nm": 0.202, "abbe_number": null, "onset_of_direct_absorption_at_1_per_μm_eV": 1.74, "onset_above_band_gap_eV": 0.0, "onset_of_direct_absorption_at_10_per_μm_eV": 2.63, "direct_absorption_at_589_nm_per_μm": 6.2, "efficiency_of_an_ideal_solar_cell_0.5_μm_thick_by_direct_absorption_percent": 28.0}, "ground_state": {"method": "r²SCAN+rVV10", "program": "dft", "energy_above_hull_meV_per_atom": 0, "magnetic_order": "antiferromagnetic", "kind_of_order_is_decided_in_this_method": false}, "notes_on_the_results": {"notes": ["Every transition is moved up by 1.53 eV, which makes the least direct gap 1.74 eV, as in HSE06. That is also its band gap.", "The transition across r²SCAN+rVV10's least direct gap, at Γ, is weak: its Kane energy 2|p|²/m is 0.04 eV, as a mean over polarisations (0.00 along a, 0.12 along b and 0.00 along c). That is summed over the 2 transitions within about 0.03 eV of the lowest. The first transition at that point whose mean Kane energy is 1 eV or more lies 2.87 eV higher.", "Some polarisation reaches 1 per μm at 1.74 eV, and at 1.87 eV all of them do, a spread of 0.13 eV. By axis, it is first reached at 1.87 eV along a, 1.74 eV along b and 1.80 eV along c.", "Up to 9 eV, the mean ε₂, smoothed by 0.1 eV, has peaks of 1.8 at 2.0 eV, 1.8 at 2.7 eV, 9.3 at 5.2 eV and 8.9 at 7.4 eV.", "Light of 589 nm lies above the direct gap, so the index there is the real part of a complex one, which we haven't tested and which can change fast with the wavelength. The mean index doesn't rise from 656 nm to 486, where it is 2.80 and 2.62, so it has no Abbe number.", "Sunlight (AM1.5G) offers 21.4 mA/cm² above the band gap of 1.74 eV, of which a film 500 nm thick on a mirror, with no reflection at its front, absorbs 21.1. With only the radiative loss of a perfect absorber with that gap, a film's efficiency would be 28.0%. That is as uncertain as the absorption near the edge.", "The shift exceeds the gap that it corrects, so the strength of the absorption near the edge is uncertain. Where that absorption is strong, the index is uncertain too, even at long wavelengths. In a magnet one shift for all transitions is crude, and those within an ion's own shell, which colour many such crystals, are missing. r²SCAN+rVV10 misplaces the f levels of Eu, so the transitions from or to them are unreliable.", "The remaining notes are on the crystal's structure and ground state.", "Learned potentials relaxed some other structures of this formula and put them higher, and DFT didn't calculate them, so one may still be lower.", "The magnetic order is undecided, since the lowest states are too close to rank with confidence."]}, "run_times": {"this_property": ["HSE06 single point with band energies (28 atoms, 12 k-points, bands at 5 k-points, spin-polarised): 2.2 min on 32 vCPUs (AMD EPYC).", "r²SCAN+rVV10 single point with independent-particle optics (28 atoms, 60 k-points, 30-point k-mesh for the optics, 429 bands, k·p interpolation between the k-points, spin-polarised): 5.3 min on 16 vCPUs (AMD EPYC).", "r²SCAN+rVV10 single point with independent-particle optics (28 atoms, 60 k-points, 1 k-point for the optics, 124 empty bands, spin-polarised): 5.5 min on 16 vCPUs (AMD EPYC).", "Together these used 4.0 vCPU-hours."]}}